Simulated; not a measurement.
{"property": "how strain changes a hop's barrier", "host": "3C-SiC", "formula": "SiC", "defect": "Te on a site of Si paired with a vacancy of Si", "symbol": "Te_Si–v_Si", "method": "Plane-wave PAW DFT, in a supercell of 256 sites with one k-point away from Γ, Gaussian smearing of 0.01 eV and no symmetry, at 0 K and without vibrations, dispersion or spin–orbit coupling. The starts are the lowest form and the highest saddle of the lowest path for long-range travel that a search with elastic bands had found in r²SCAN, without strain and with an older build. That path keeps the vacancy within 4.4 Å of the guest. r²SCAN relaxed the atoms to 0.005 eV/Å without strain, and to 0.01 at each strain of the series. The saddle, to twice those forces, came from a minimum-mode search that tested its curvature and order once but not its ends, and was mostly followed by relaxations across that mode and our own Newton steps along it. HSE06 and PBEsol each moved the atoms again, without strain. Each method has its own lattice and elastic constants, and its cutoff's middle is 450 eV in r²SCAN, 390 eV in HSE06 and 390 eV in PBEsol. Each relaxed cell was searched for lower electronic states. A strained one starts from the unstrained structure and magnetic order, so another form may come lower under strain. Dipoles come from the stress less the perfect supercell's, averaged over the defect's own symmetry.", "known_error": "This kind missed its check against measurements. The main methods missed five measured migration volumes, all small, by 93% of their mean size on average. Only one was in a host with a gap, germanium, where r²SCAN has the right sign but over twice the size. No saddle's anisotropy was checked. A migration volume can depend on the supercell's size, mostly in oxides and Ge. In r²SCAN a larger supercell changed 13 of 77 migration volumes by over 10% and 0.5 Å³, with a median of 19% among those. Ten of them were among the 32 in oxides, and two among the five in Ge.", "definitions": "Strain and stress are positive in tension. The conventional cell's a lies along x and its b in the plane of x and y, and tensors are listed as xx, yy, zz, yz, xz and xy. The elastic dipole is minus the formation energy's slope in the strain, with the atoms' chemical potentials fixed. The relaxation volume is that energy's slope in the pressure, where 1 Å³ is 6.24 meV/GPa. It's the crystal's change of volume at a fixed number of sites. An atom's listed neighbours are only its nearest, and may leave out bonds that are over about a tenth longer. So these volumes and the series leave out the new site that a vacancy's atom may take elsewhere, which its formation volume and enthalpy would include. The barrier is the saddle's energy over the lowest form's, which needn't lie beside it, and leaves out the defect's formation. The migration dipole is the saddle's less the mean over the lowest form's orientations, and a positive migration volume means that pressure raises the barrier. Under biaxial strain the crystal is a film on the named plane with a free face, and under uniaxial stress a bar along the named direction with free sides, both by linear elasticity. Planes or directions that are alike in r²SCAN are listed apart where another method tells them apart. They may be alike only by chance. Otherwise that method's state has less symmetry, or a slight distortion was averaged away in r²SCAN, and then which of them is singled out is arbitrary. Slopes are for the printed orientation under each equivalent plane or direction. The series takes at each sign the one that lowers the energy most, as if the defect could turn, and does so for the form and the saddle separately, so it gives the easiest copy of this hop, which needn't be enough for long-range travel. The barrier's slopes hold only while a strain splits the lowest form's orientations by less than kT.", "notes": ["In the search its energy depended noticeably on the supercell's size.", "This charge needn't be the stable one at a given Fermi level.", "In r²SCAN the search for lower electronic states lowered the saddle by 0.26 eV, and the values are for that lower state."], "host_crystal": {"space_group": "F-43m", "a_b_c_Å": {"r²SCAN": [4.357, 4.357, 4.357], "HSE06": [4.349, 4.349, 4.349], "PBEsol": [4.356, 4.356, 4.356]}, "volume_per_atom_Å3": {"r²SCAN": 10.34, "HSE06": 10.28, "PBEsol": 10.33}, "bulk_modulus_GPa": {"r²SCAN": 226, "HSE06": 232, "PBEsol": 221}, "elastic_constants_in_r²SCAN_GPa": {"C11": 413, "C12": 133, "C44": 260}, "band_gap_eV": {"r²SCAN": 1.72, "HSE06": 2.22, "PBEsol": 1.24}, "gap_under_pressure_meV_per_GPa": {"r²SCAN": -2.8, "HSE06": -2.6, "PBEsol": -4.0}}, "lowest_form": {"charge": 0, "net_spin_μB": 0, "structure_in_r²SCAN": {"point_group_within_0.04_Å": "m", "in_words": "One Te lies between the sites, with 3 C at 2.36 to 2.37 Å, 1 C at 2.54 Å and 2 Si at 2.55 Å. One C has 3 C at 1.62 to 1.69 Å, and lies 0.26 Å from a site of Si, which in the perfect crystal has 4 neighbours at a mean 1.89 Å. A site of Si, which in the perfect crystal has 4 neighbours at a mean 1.89 Å, is empty, with 3 C at 1.93 to 1.97 Å from its middle. A site of C, which in the perfect crystal has 4 neighbours at a mean 1.89 Å, is empty, with 2 Si at 2.06 Å and 1 C at 2.11 Å from its middle.", "nearest_atoms_Å": ["Te -0.44 -0.44 0.14", "C 1.28 1.28 -0.57", "C 2.23 0.27 -1.39", "C 0.27 2.23 -1.39", "C 2.16 2.16 0.59", "C -2.04 -2.04 0.86", "C 0.25 -2.06 -1.44", "C -2.06 0.25 -1.44", "Si 1.27 -1.15 1.90", "Si -1.15 1.27 1.90"]}, "Bader_charges_and_volumes_in_r²SCAN": "Te +0.53 e and 19.4 Å³; C -0.17 e and 8.7 Å³; the perfect host's C -2.89 e and 16.4 Å³; the perfect host's Si +2.89 e and 4.2 Å³", "elastic_dipole_eV": {"r²SCAN": [-3.6, -3.6, -0.2, -13.8, -13.8, -10.7], "HSE06": [-5.4, -5.4, -1.7, -13.9, -13.9, -10.8], "PBEsol": [-4.6, -4.6, -1.2, -12.9, -12.9, -9.7]}, "relaxation_volume_Å3": {"r²SCAN": -1.7, "HSE06": -2.9, "PBEsol": -2.5}}, "saddle": {"charge": 0, "net_spin_μB": 0, "structure_in_r²SCAN": {"point_group_within_0.04_Å": "1", "in_words": "One Te has 4 C at 2.04 to 2.08 Å, and lies on a site of Si, which in the perfect crystal has 4 neighbours at a mean 1.89 Å. One Si lies between the sites, with 1 C at 1.77 Å, 2 C at 1.96 to 2.06 Å and 1 Si at 2.44 Å. A site of Si, which in the perfect crystal has 4 neighbours at a mean 1.89 Å, is empty, with 4 C at 1.86 to 2.00 Å from its middle. A site of Si, which in the perfect crystal has 4 neighbours at a mean 1.89 Å, is empty, with 4 C at 1.94 to 2.09 Å from its middle. The largest moments, in μB, are -0.54 on C, 0.33 on C and 0.25 on C.", "nearest_atoms_Å": ["Te -0.85 -2.36 -0.10", "Si 0.48 0.73 0.33", "C 0.25 0.76 -1.42", "C 0.22 -1.15 1.14", "C 0.30 2.90 1.03", "C 2.30 0.92 1.05", "C -1.97 0.72 1.04", "C 2.41 -1.41 -1.31", "C -2.07 -1.26 -1.31", "C 0.28 -3.60 -1.30", "C -2.06 -3.60 1.05", "C -2.10 3.10 -1.35", "Si 1.35 2.01 2.22"]}, "Bader_charges_and_volumes_in_r²SCAN": "Te +1.62 e and 15.2 Å³; Si +2.61 e and 5.7 Å³", "elastic_dipole_eV": {"r²SCAN": [9.6, 6.4, 26.4, 2.5, -0.6, 7.0], "HSE06": [9.8, 5.4, 25.9, 2.5, -0.5, 7.0], "PBEsol": [10.4, 4.9, 24.4, 1.6, 0.3, 7.9]}, "relaxation_volume_Å3": {"r²SCAN": 10.0, "HSE06": 9.5, "PBEsol": 9.6}}, "hop": {"largest_moves_between_its_ends": "Si by (2.2, -2.1, 0.0) Å", "barrier_eV": {"r²SCAN": 5.17, "HSE06": 5.55, "PBEsol": 5.67}, "migration_dipole_eV": {"r²SCAN": [12.1, 8.8, 28.8, 2.5, -0.6, 7.0], "HSE06": [14.0, 9.6, 30.1, 2.5, -0.5, 7.0], "PBEsol": [13.9, 8.4, 27.9, 1.6, 0.3, 7.9]}, "migration_volume_Å3": {"r²SCAN": 11.7, "HSE06": 12.4, "PBEsol": 12.1}, "slopes_of_the_barrier": {"meV_per_%_of_biaxial_strain": {"(0 0 1)": {"r²SCAN": -23, "HSE06": -34, "PBEsol": -26}, "(0 1 0)": {"r²SCAN": -352, "HSE06": -376, "PBEsol": -358}, "(1 0 0)": {"r²SCAN": -298, "HSE06": -303, "PBEsol": -265}}, "meV_per_%_of_strain_under_uniaxial_stress": {"[1 1 0]": {"r²SCAN": -78, "HSE06": -84, "PBEsol": -88}, "[1 -1 0]": {"r²SCAN": 54, "HSE06": 48, "PBEsol": 60}, "[1 0 -1]": {"r²SCAN": -192, "HSE06": -204, "PBEsol": -187}, "[0 1 1]": {"r²SCAN": -182, "HSE06": -184, "PBEsol": -155}, "[0 1 -1]": {"r²SCAN": -135, "HSE06": -137, "PBEsol": -126}, "[1 0 1]": {"r²SCAN": -181, "HSE06": -194, "PBEsol": -193}}}, "classical_rates_with_an_assumed_prefactor_of_1e13_per_s": {"at_400_°C": {"log10_of_hops_per_s": {"r²SCAN": -25.7, "HSE06": -28.5, "PBEsol": -29.5}, "factor_at_1_GPa_of_pressure": {"r²SCAN": 0.28, "HSE06": 0.26, "PBEsol": 0.27}, "range_of_the_methods_in_decades": 3.8}, "at_1000_°C": {"log10_of_hops_per_s": {"r²SCAN": -7.4, "HSE06": -9.0, "PBEsol": -9.5}, "factor_at_1_GPa_of_pressure": {"r²SCAN": 0.51, "HSE06": 0.49, "PBEsol": 0.5}, "range_of_the_methods_in_decades": 2.0}}}, "agreement_of_the_methods": "Each of the defect's volumes and slopes has 3 methods. Of the 12 that aren't close to zero, they agree on every sign, and their range is a median 10% of the largest size.", "series_in_r²SCAN": {"hydrostatic_pressure": {"volume_change_%": [-1.5, 0.0, 1.5], "pressure_GPa": [3.5, 0.0, -3.29], "lowest_form": {"change_in_formation_energy_meV": [-42, 0, 31], "mean_distance_from_Te_to_its_4_nearest_C_Å": [2.387, 2.408, 2.429], "mean_distance_from_an_empty_site_of_Si_to_its_neighbours_less_any_that_has_left_its_site_Å": [1.938, 1.956, 1.975]}, "saddle": {"change_in_formation_energy_meV": [210, 0, -213], "mean_distance_from_Te_to_its_4_nearest_C_Å": [2.045, 2.055, 2.066], "mean_distance_from_an_empty_site_of_Si_to_its_neighbours_less_any_that_has_left_its_site_Å": [1.966, 1.982, 2.0]}, "barrier_eV": [5.418, 5.166, 4.921]}, "biaxial_strain_on_(0 0 1)_unless_another_is_named": {"strain_%": [-2.0, -1.0, 0.0, 1.0, 2.0], "stress_GPa": [-9.86, -4.76, 0.0, 4.44, 8.59], "volume_change_per_unit_strain": 1.35, "lowest_form": {"plane": ["(0 0 1)", "(0 0 1)", null, "(0 1 0)", "(0 1 0)"], "change_in_formation_energy_meV": [-188, -82, 0, 4, -10], "mean_distance_from_Te_to_its_4_nearest_C_Å": [2.363, 2.385, 2.408, 2.426, 2.444], "mean_distance_from_an_empty_site_of_Si_to_its_neighbours_less_any_that_has_left_its_site_Å": [1.924, 1.94, 1.956, 1.973, 1.99]}, "saddle": {"plane": ["(0 0 1)", "(0 0 1)", null, "(0 1 0)", "(0 1 0)"], "change_in_formation_energy_meV": [-42, -14, 0, -331, -679], "mean_distance_from_Te_to_its_4_nearest_C_Å": [2.036, 2.046, 2.055, 2.065, 2.074], "mean_distance_from_an_empty_site_of_Si_to_its_neighbours_less_any_that_has_left_its_site_Å": [1.955, 1.97, 1.982, 1.996, 2.014]}, "barrier_eV": [5.312, 5.233, 5.166, 4.831, 4.497]}, "uniaxial_stress_along_[1 1 0]_unless_another_is_named": {"strain_%": [-1.0, 0.0, 1.0], "stress_GPa": [-5.02, 0.0, 4.75], "volume_change_per_unit_strain": 0.72, "lowest_form": {"direction": ["[1 1 0]", null, "[1 0 -1]"], "change_in_formation_energy_meV": [-148, 0, -126], "mean_distance_from_Te_to_its_4_nearest_C_Å": [2.392, 2.408, 2.418], "mean_distance_from_an_empty_site_of_Si_to_its_neighbours_less_any_that_has_left_its_site_Å": [1.949, 1.956, 1.968]}, "saddle": {"direction": ["[1 -1 0]", null, "[1 0 -1]"], "change_in_formation_energy_meV": [-80, 0, -183], "mean_distance_from_Te_to_its_4_nearest_C_Å": [2.051, 2.055, 2.061], "mean_distance_from_an_empty_site_of_Si_to_its_neighbours_less_any_that_has_left_its_site_Å": [1.974, 1.982, 1.99]}, "barrier_eV": [5.234, 5.166, 5.109]}}, "run_times": ["r²SCAN relaxation and search for lower states of the perfect supercell, in the DFT code (256 atoms): 128 s on 8 vCPUs (AMD EPYC).", "r²SCAN relaxation and search for lower states, in the DFT code (255 atoms): 443 s on 8 vCPUs (Intel Xeon).", "r²SCAN relaxations and searches for lower states under strain of the perfect supercell, in the DFT code, 6 runs (256 atoms): 185 to 572 s each on 8 vCPUs (AMD EPYC).", "r²SCAN relaxations and searches for lower states under strain, in the DFT code (255 atoms): 2,829 s on 8 vCPUs (AMD EPYC 9755).", "r²SCAN saddle search and search for lower states, in the DFT code (255 atoms): 2,942 s on 8 vCPUs (Intel Xeon).", "r²SCAN saddle searches and searches for lower states under strain, in the DFT code (255 atoms): 6,400 s on 8 vCPUs (AMD EPYC 9755).", "HSE06 relaxation and search for lower states of the perfect supercell, in the DFT code (256 atoms): 32 s on one H200.", "HSE06 relaxation and search for lower states, in the DFT code (255 atoms): 30 s on one H100.", "HSE06 saddle search and search for lower states, in the DFT code (255 atoms): 47 s on one H100.", "PBEsol relaxation and search for lower states of the perfect supercell, in the DFT code (256 atoms): 73 s on 8 vCPUs (AMD EPYC).", "PBEsol relaxation and search for lower states, in the DFT code (255 atoms): 139 s on 8 vCPUs (AMD EPYC 9755).", "PBEsol saddle search and search for lower states, in the DFT code (255 atoms): 452 s on 8 vCPUs (AMD EPYC 9755)."]}